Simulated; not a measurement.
{"series": "Mo((CH3)3CN)2Cl2* → Mo((CH3)3CN)Cl2* + (CH3)3CN* on Mo(110)", "what_changes": "the layer that covers the face", "about": "These values are gathered from the members' own records, and the series may have further members that aren't given here. A pair of members is compared in the methods that have both. The methods disagree on it if two put it in opposite orders, each by more than any stated margin, and it's otherwise too close to tell if one is within that margin. Signs are counted likewise. A percentage is null where the mean size is within the margin. Agreement between methods doesn't show that they're right.", "quantities": [{"quantity": "the top above the free molecule, in eV", "methods_and_checks": ["Plane-wave PAW DFT. rev-vdW-DF2 made the structures and vibrations, from starts that learned potentials proposed, and r²SCAN+rVV10, optB88-vdW and RPBE are single points on those structures. optB88-vdW is close kin to rev-vdW-DF2, so their agreement shows little. RPBE has no dispersion, so it binds large fragments too weakly, to the slab and to each other. A star marks what is adsorbed. Energies are electronic, with no zero-point energy unless they say so. PET-MAD ran with D3 dispersion. A covered cell keeps its whole layer, and no barrier to getting through that is counted. Against 15 barriers of small molecules on Ru, Rh, Ir and NiAl, derived from measurements (three are those of functionals that match molecular beams, one of them RPBE), the mean absolute error was 0.41 eV (46% of the mean size) in rev-vdW-DF2, 0.50 (55%) in r²SCAN+rVV10, 0.35 (39%) in optB88-vdW and 0.16 (18%) in RPBE. On average rev-vdW-DF2 put the 7 from the gas 0.56 eV (77%) too low, the 5 splittings on the surface 0.29 eV (31%) too low and the 3 recombinations 0.28 eV (22%) too high. In rev-vdW-DF2, 29 differences between them of over 0.2 eV (0.87 on average) were 58% off, and 86% had the right sign. So rev-vdW-DF2 missed our pass mark (0.2 eV and 25%, with differences under 50% off and 85% right in sign). RPBE met it. Trends between faces are barely tested. No measured case had a halogen, a precursor or a large ligand, or was on Mo or a silicide. That check is of clean faces. Among spectators only two values were checked, water's binding among O on Ru and CO's barrier to burning among O on Rh (with 0.44 of a layer, against the measured 0.5), and the mean absolute error was 0.18 eV (20% of the mean size) in rev-vdW-DF2, 0.33 (37%) in r²SCAN+rVV10, 0.18 (21%) in optB88-vdW and 0.27 (30%) in RPBE. These are too few for a pass."], "members": [{"member": "none", "rev-vdW-DF2": -5.1, "r²SCAN+rVV10": -5.66, "optB88-vdW": -5.09, "RPBE": -1.57}, {"member": "(CH3)3CN*, 4 in the cell, or 2.3 a nm²", "note": "Its own record lists doubts.", "r²SCAN+rVV10": -2.59, "optB88-vdW": -1.9, "RPBE": 3.69}, {"member": "C2H5*, 6 in the cell, or 3.4 a nm²", "note": "Its own record lists doubts.", "rev-vdW-DF2": -3.27, "r²SCAN+rVV10": -3.86, "optB88-vdW": -3.47, "RPBE": 1.23}, {"member": "CH3*, 10 in the cell, or 5.7 a nm²", "note": "Its own record lists doubts.", "rev-vdW-DF2": -1.62, "r²SCAN+rVV10": -2.05, "optB88-vdW": -1.87, "RPBE": 2.96}, {"member": "Cl*, 12 in the cell, or 6.8 a nm²", "note": "Its own record lists doubts.", "rev-vdW-DF2": -1.25, "r²SCAN+rVV10": -1.63, "optB88-vdW": -1.26, "RPBE": 2.77}, {"member": "CO*, 16 in the cell, or 9.1 a nm²", "note": "On the lowest proposed path DFT couldn't converge this step's saddle, so the barrier is only an estimate, which may be too high or too low. Its own record lists doubts. ", "rev-vdW-DF2": -0.97, "r²SCAN+rVV10": -1.22, "optB88-vdW": -0.94, "RPBE": 3.21}, {"member": "NH*, 16 in the cell, or 9.1 a nm²", "note": "Its own record lists doubts. ", "r²SCAN+rVV10": -2.68, "optB88-vdW": -2.21, "RPBE": 1.64}, {"member": "H*, 20 in the cell, or 11.4 a nm²", "note": "Its own record lists doubts.", "rev-vdW-DF2": -3.65, "r²SCAN+rVV10": -4.16, "optB88-vdW": -3.62, "RPBE": 0.04}, {"member": "O*, 20 in the cell, or 11.4 a nm²", "note": "Its own record lists doubts. ", "rev-vdW-DF2": -1.08, "r²SCAN+rVV10": -1.59, "optB88-vdW": -1.21, "RPBE": 2.93}, {"member": "Si*, 20 in the cell, or 11.4 a nm²", "note": "Its own record lists doubts.", "rev-vdW-DF2": -1.66, "r²SCAN+rVV10": -2.12, "optB88-vdW": -1.63, "RPBE": 1.27}, {"member": "Al*, 25 in the cell, or 14.3 a nm²", "note": "On the lowest proposed path DFT couldn't converge this step's saddle, so the barrier is only an estimate, which may be too high or too low. Its own record lists doubts.", "rev-vdW-DF2": -2.23, "r²SCAN+rVV10": -2.79, "optB88-vdW": -2.39, "RPBE": 0.39}, {"member": "Zn*, 25 in the cell, or 14.3 a nm²", "note": "On the lowest proposed path DFT found no saddle, and its start relaxed straight to the products. Its own record lists doubts.", "rev-vdW-DF2": -0.23, "r²SCAN+rVV10": -0.92, "optB88-vdW": -0.49, "RPBE": 2.09}, {"member": "B*, 42 in the cell, or 24.0 a nm²", "note": "Its own record lists doubts.", "rev-vdW-DF2": -3.37, "r²SCAN+rVV10": -3.42, "optB88-vdW": -3.26, "RPBE": 0.13}]}]}